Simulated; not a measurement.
{"formula": "C19H17N", "space_group": "P2_1", "property": "band gap under pressure", "method": {"name": "r²SCAN+rVV10, from cells of slightly less and more volume with the shape and atoms relaxed, at 0 K", "program": "dft", "known_error": "In our tests of r²SCAN on nine mostly stiff crystals without moments, the gap's dE/d ln V was on average 1.0 eV from the measured one and its dE/dP 7 meV per GPa, though a soft crystal's error per GPa can be many times that."}, "notes": ["Its molecules, chains or layers are only weakly bound to one another, so the modulus, and any slope per GPa, is rough.", "The remaining notes are on the crystal's structure and ground state.", "In a crystal of molecules, the gap in r²SCAN+rVV10 was typically 35 to 45% narrower than by G₀W₀ in our tests."], "caution": "Some of these results are doubtful; see the notes after them.", "structure": {"cell": {"a": 7.96, "b": 7.621, "c": 11.265, "beta": 97.21}, "sites": [["C", "2a", 0.0474, 0, 0.3981], ["C", "2a", 0.0558, 0.8514, 0.321], ["C", "2a", 0.0954, 0.2982, 0.75], ["C", "2a", 0.1088, 0.588, 0.6002], ["C", "2a", 0.1069, 0.9124, -0.0002], ["C", "2a", 0.1521, 0.8532, 0.8911], ["C", "2a", 0.1729, 0.4415, 0.3157], ["C", "2a", 0.1943, 0.0543, 0.473], ["C", "2a", 0.2145, 0.7645, 0.3193], ["C", "2a", 0.2456, 0.3856, 0.7454], ["C", "2a", 0.2165, 0.0208, 0.0726], ["C", "2a", 0.2253, 0.6, 0.2452], ["C", "2a", 0.2527, 0.5316, 0.6695], ["C", "2a", 0.3028, 0.9074, 0.8533], ["C", "2a", 0.3449, 0.9683, 0.4694], ["C", "2a", 0.3549, 0.8255, 0.3913], ["C", "2a", 0.3713, 0.0688, 0.0374], ["C", "2a", 0.4145, 0.0149, 0.9265], ["C", "2a", 0.422, 0.5651, 0.1104], ["H", "2a", -0.0122, 0.8718, 0.0286], ["H", "2a", 0.0432, 0.4549, 0.3366], ["H", "2a", 0.0702, 0.7642, 0.8357], ["H", "2a", 0.0944, 0.1852, 0.8081], ["H", "2a", 0.113, 0.7003, 0.5415], ["H", "2a", 0.1394, 0.6123, 0.1613], ["H", "2a", 0.1831, 0.3211, 0.2647], ["H", "2a", 0.1832, 0.0639, 0.1583], ["H", "2a", 0.1853, 0.1642, 0.5332], ["H", "2a", 0.257, 0.4301, 0.3996], ["H", "2a", 0.3597, 0.3403, 0.7993], ["H", "2a", 0.3376, 0.8658, 0.7677], ["H", "2a", 0.3723, 0.598, 0.6653], ["H", "2a", 0.3218, 0.6005, 0.0378], ["H", "2a", 0.457, 1.0083, 0.5279], ["H", "2a", 0.4591, 0.1498, 0.0951], ["H", "2a", 0.4754, 0.7609, 0.3879], ["N", "2a", 0.3969, 0.5659, 0.2196]], "relaxed_in": "r²SCAN+rVV10", "starting_structure": "a measured one from the Crystallography Open Database"}, "values": {"gap_slope_with_pressure_meV_per_GPa": -18.9, "gap_slope_with_log_volume_eV": 0.18, "least_direct_gap_slope_with_log_volume_eV": 0.14, "hydrostatic_bulk_modulus_GPa": 9.4}, "ground_state": {"method": "r²SCAN+rVV10", "program": "dft", "energy_above_hull_meV_per_atom": 158, "band_gap_eV": 2.92, "magnetic_order": "none"}, "notes_on_the_results": {"notes": ["With 2% less and more volume (steps of 0.02 in ln V), and the shape and atoms relaxed, the pressure changes by +0.20 and −0.17 GPa, which is a bulk modulus of 9.4 GPa. Each 1% of volume changes a by 0.21%, b by 0.20% and c by 0.53%, and the angles too.", "The r²SCAN+rVV10 gap changes by −4 meV when squeezed and by +4 meV when stretched, so dE/d ln V is 0.18 eV and dE/dP is −18.9 meV per GPa.", "The least direct gap changes by −3 meV when squeezed and by +3 meV when stretched, so its dE/d ln V is 0.14 eV and its dE/dP is −15.5 meV per GPa.", "A slope of under 1 eV in the volume is within the method's error, so even its sign is unsure.", "The remaining notes are on the crystal's structure and ground state.", "Its volume ends 8% smaller than in the measured structure from which it began. The calculation leaves out thermal and zero-point expansion."]}, "run_times": {"this_property": ["r²SCAN+rVV10 relaxation in a fixed cell, 9 runs (74 atoms, 60 k-points): from 66 s (5 steps) to 3.9 min (9 steps) on 16 vCPUs (Intel Xeon), summing to 21 min.", "r²SCAN+rVV10 single point with band energies, 3 runs (74 atoms, 18 k-points): from 40 s (bands at 40 k-points) to 1.8 min (bands at 41 k-points) on 16 vCPUs (Intel Xeon), summing to 3.2 min.", "Together these used 6.3 vCPU-hours."]}}